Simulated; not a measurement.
{"formula": "Hf3Co", "space_group": "Cmcm", "property": "magnetic moments under pressure", "method": {"name": "r²SCAN, from cells of slightly less and more volume with the shape and atoms relaxed, at 0 K", "program": "dft", "known_error": "In our tests of r²SCAN on three strongly magnetic metals, the net moment's fall with pressure was within 12% of the measured one in two of them, but three times too small in YFe₂, and in 29 crystals whose d ln m/d ln V was 1 or more, another meta-GGA found no magnetic order in half, and typically differed by a factor of two in the rest."}, "notes": ["The values leave out spin–orbit coupling.", "The remaining notes are on the crystal's structure and ground state.", "r²SCAN puts the magnetic metals Cr, Fe and Co too low in energy beside many of their compounds, so one that has been made can seem unstable, most of all where that element is among its competing phases.", "r²SCAN can give a metal moments that are too large, or that the real one lacks, and can choose the wrong order."], "structure": {"cell": {"a": 3.185, "b": 10.806, "c": 8.915}, "sites": [["Hf", "4c", 0, 0.0763, 0.25], ["Hf", "8f", 0, 0.3659, 0.0572], ["Co", "4c", 0, 0.7679, 0.25]], "relaxed_in": "r²SCAN", "starting_structure": "a calculated one, made by putting other elements into a structure from the Materials Project or the Crystallography Open Database and relaxing it with the learned potential PET-OMat"}, "values": {"log_moment_slope_with_log_volume": 2.03, "hydrostatic_bulk_modulus_GPa": 118}, "ground_state": {"method": "r²SCAN", "program": "dft", "energy_above_hull_meV_per_atom": 49, "magnetic_order": "antiferromagnetic"}, "notes_on_the_results": {"notes": ["With 2% less and more volume (steps of 0.02 in ln V), and the shape and atoms relaxed, in the same magnetic order, the pressure changes by +2.43 and −2.27 GPa, which is a bulk modulus of 118 GPa. Each 1% of volume changes a by 0.41%, b by 0.41% and c by 0.17%.", "The integral of the spin density's size, which is 0.39 μB per atom, changes by −4.22% when squeezed and by +3.90% when stretched, so d ln m/d ln V is 2.03."]}, "run_times": {"this_property": ["r²SCAN relaxation in a fixed cell, 8 runs (16 atoms, 288 k-points, spin-polarised): from 63 s (2 steps) to 4.4 min (4 steps) on 16 vCPUs, summing to 19 min."]}}